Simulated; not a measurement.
{"formula": "CrNi2Zn", "space_group": "P4/mmm", "property": "orbital make-up of the electronic states", "method": {"name": "r²SCAN, with Löwdin's projections of the states", "program": "our DFT code", "known_error": "In our tests on 61 crystals, our DFT code and VASP agreed within 0.05 eV on a centre and 1 point on a share nine times in ten, but another choice of orbitals often changes a share by 10 to 60% of itself, and typically moves a centre by 0.1 eV, or by 0.3 for an early metal's d and 0.7 for a metal's p."}, "notes": ["Our DFT code projects the states on free atoms' orbitals, made orthogonal by Löwdin's method, and our own script averages over energy, so counts and shares are approximate.", "A shell's centre is the mean energy of the middle 80% of its filled states, over all its element's atoms, and its marks are the means around their 10% and 90% points. Its count includes its share of the bonds, so a formally empty shell has one too.", "In our tests against measurement (in arXiv:1505.05245 and arXiv:2007.11150), r²SCAN put the d states of Zn and Cd 1.6 to 3.2 eV too high.", "Energies are from the Fermi level, and states are counted down to −12 eV, or −17 for Cr 3d and Zn 3d. A shell may have gaps between its marks, so its centre is a mean and needn't be a level. Weight in a distant band can pull a mark far out, and the centre too.", "Densities of states are of both spins, and are converged to about 5%, except beside narrow peaks and in dips. Those at the Fermi level are averaged over about 0.1 eV, so beside a steep edge they take in its tail.", "The rest of the states lies in shells that aren't named, such as most elements' outer s, or in no orbital, as between the atoms. Most metals' empty p shells aren't projected on, so their neighbours' counts and shares take in part of that weight.", "The remaining notes are on the crystal's structure and ground state.", "r²SCAN puts the magnetic metals Cr, Fe and Co too low in energy beside many of their compounds, so one that has been made can seem unstable, most of all where that element is among its competing phases.", "r²SCAN can give a metal moments that are too large, or that the real one lacks, and can choose the wrong order."], "structure": {"cell": {"a": 2.581, "c": 6.976}, "sites": [["Cr", "1a", 0, 0, 0], ["Ni", "2h", 0.5, 0.5, 0.2533], ["Zn", "1b", 0, 0, 0.5]], "relaxed_in": "r²SCAN", "starting_structure": "a calculated one from the Alexandria database"}, "values": {"filled_shells": {"Cr 3d": {"electrons_per_atom": 5.1, "centre_eV": -2.2, "lower_mark_eV": -4.0, "upper_mark_eV": -0.6}, "Ni 3d": {"electrons_per_atom": 8.9, "centre_eV": -1.98, "lower_mark_eV": -3.5, "upper_mark_eV": -0.8}, "Zn 3d": {"electrons_per_atom": 10.0, "centre_eV": -7.52, "lower_mark_eV": -8.0, "upper_mark_eV": -6.8}}, "states_at_the_fermi_level_per_eV_per_atom": 0.68, "mean_states_per_eV_per_atom_in_ranges_from_the_fermi_level": {"−1.5 to 0 eV": 1.48, "−0.3 to 0 eV": 0.45, "0 to 0.3 eV": 0.65, "0 to 1.5 eV": 0.5}, "shares_at_the_fermi_level_percent": {"Ni 3d": 59, "Cr 3d": 33, "the rest": 8}, "states_at_the_fermi_level_per_eV_per_atom_of_its_element": {"Cr 3d": 0.9, "Ni 3d": 0.8, "Zn 3d": 0.009}}, "ground_state": {"method": "r²SCAN", "program": "our DFT code", "energy_above_hull_meV_per_atom": 6, "magnetic_order": "antiferromagnetic"}, "notes_on_the_results": {"notes": ["Within 1.5 eV of the Fermi level the density of states, per eV and atom and averaged over about 0.1 eV, is highest (2.87) at the lower end of that range. Within 1.5 eV of the Fermi level it is lowest (0.26) at +0.45 eV."]}, "run_times": {"this_property": ["Our DFT code, r²SCAN single point with density of states (8 atoms, 500 k-points, 3,240-point k-mesh for the density of states, spin-polarised): 35 s on 16 vCPUs (AMD EPYC)."]}}